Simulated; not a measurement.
{"formula": "SnV(PO4)2", "space_group": "P2_1/m", "property": "band gap", "method": {"name": "HSE06, without phonons or spin–orbit coupling, but for the values that name the coupling", "program": "dft", "known_error": "In our tests on seven magnetic oxides of Ti or V, HSE06's gap was 0.9 to 2.2 eV wider than the measured one."}, "notes": ["Whether the gap is direct is judged in the zone of the magnetic cell, which is twice as large as the crystal's primitive cell and folds its bands.", "HSE06 can hold up moments and open a false gap in a compound that is really a metal, as many with one d electron or a mixed valence are.", "That is with the moments along c, and is only an estimate, since a magnet's band edges may be other states in the two methods.", "The remaining notes are on the crystal's structure and ground state.", "r²SCAN+U can choose the wrong magnetic order, or give one to a crystal that really has none."], "values": {"band_gap_eV": 1.41, "gap_type": "direct", "least_direct_gap_eV": 1.41, "band_gap_with_spin_orbit_eV": 1.41, "sizes_of_the_largest_moments_within_atomic_spheres_μB": {"V": 2.24}}, "structure": {"cell": {"a": 4.922, "b": 5.879, "c": 9.961, "beta": 90.46}, "sites": [["Sn", "2e", 0.0621, 0.25, 0.2242], ["V", "2e", 0.4357, 0.25, 0.7293], ["P", "2e", 0.6351, 0.25, 0.4101], ["P", "2e", 0.8881, 0.25, 0.9132], ["O", "2e", 0.1889, 0.25, 0.8968], ["O", "2e", 0.3311, 0.25, 0.3752], ["O", "2e", 0.6751, 0.25, 0.5582], ["O", "2e", 0.8101, 0.25, 0.0623], ["O", "4f", 0.256, 0.5437, 0.1592], ["O", "4f", 0.2159, 0.5483, 0.6643]], "relaxed_in": "r²SCAN+U (U = 1 eV on V)", "starting_structure": "a calculated one from the Materials Project"}, "ground_state": {"method": "r²SCAN+U", "program": "dft", "energy_above_hull_meV_per_atom": 87, "band_gap_eV": 0.57, "band_gap_with_spin_orbit_eV": 0.58, "magnetic_order": "antiferromagnetic"}, "notes_on_the_results": {"notes": ["Spin–orbit coupling doesn't change the gap in r²SCAN+U on this structure, and so is taken not to change HSE06's."]}, "run_times": {"this_property": ["HSE06 single point with band energies (48 atoms, 20 k-points, bands at 6 k-points, spin-polarised): 98 s on 32 vCPUs (AMD EPYC)."]}}